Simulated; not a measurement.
{"formula": "C15H22O2", "space_group": "P2_1", "property": "refractive index and optical absorption", "method": {"name": "r²SCAN+rVV10 by independent particles, moved to HSE06's gap, without excitons, local fields, phonons or spin–orbit coupling", "program": "dft", "known_error": "In our tests on three crystals of molecules or rare-gas atoms the refractive index was 6 to 9% too high, partly because their relaxed cells are denser than the measured ones."}, "notes": ["Local fields, which are strong in a molecule or a molecular ion, would lower the index most along its bonds, and can halve the birefringence, though they hardly changed a carbonate's.", "The onsets rest on HSE06's gap, which is too narrow in such crystals, and leave out excitons, which lower a real edge and so take back much of that error, or reverse it. In our two tests, that gap lay 0.3 and 0.4 eV above the measured edge of absorption.", "The remaining notes are on the crystal's structure and ground state.", "In a crystal of molecules, the gap in r²SCAN+rVV10 was typically 35 to 45% narrower than by G₀W₀ in our tests."], "structure": {"cell": {"a": 8.366, "b": 6.346, "c": 12.389, "beta": 109.18}, "sites": [["C", "2a", 0.0347, 0.0014, 0.4365], ["C", "2a", 0.0445, 0.5701, 0.6868], ["C", "2a", 0.069, 0.1729, 0.1558], ["C", "2a", 0.0798, 0.7978, 0.2083], ["C", "2a", 0.0905, 0.0228, 0.2559], ["C", "2a", 0.1894, 0.7653, 0.1361], ["C", "2a", 0.191, 0.1377, 0.091], ["C", "2a", 0.2188, 0.9503, 0.4575], ["C", "2a", 0.228, 0.5, 0.7493], ["C", "2a", 0.2436, 0.9196, 0.0819], ["C", "2a", 0.2608, 0.0472, 0.3567], ["C", "2a", 0.2697, 0.2788, 0.7174], ["C", "2a", 0.321, 0.2747, 0.3827], ["C", "2a", 0.3541, 0.6557, 0.7291], ["C", "2a", 0.3503, 0.879, 0.0082], ["H", "2a", 0.0507, 0.2632, 0.8454], ["H", "2a", 0.0573, 0.6465, 0.9068], ["H", "2a", 0.046, 0.7429, 0.6781], ["H", "2a", 0.0738, 0.3382, 0.1813], ["H", "2a", 0.1112, 0.6808, 0.2771], ["H", "2a", 0.176, 0.1608, 0.7197], ["H", "2a", 0.2228, 0.6034, 0.1233], ["H", "2a", 0.2267, 0.372, 0.4028], ["H", "2a", 0.2252, 0.7776, 0.4572], ["H", "2a", 0.244, 0.5004, 0.8409], ["H", "2a", 0.2754, 0.2804, 0.6307], ["H", "2a", 0.2992, 0.0019, 0.5418], ["H", "2a", 0.2894, 0.9406, 0.9219], ["H", "2a", 0.3325, 0.8165, 0.7527], ["H", "2a", 0.3436, 0.6553, 0.639], ["H", "2a", 0.3517, 0.3469, 0.3118], ["H", "2a", 0.36, 0.9571, 0.3378], ["H", "2a", 0.3931, 0.2289, 0.7755], ["H", "2a", 0.3733, 0.7108, 0.0033], ["H", "2a", 0.4358, 0.2782, 0.4573], ["H", "2a", 0.4834, 0.6116, 0.7788], ["H", "2a", 0.4725, 0.9587, 0.0409], ["O", "2a", 0.0369, 0.4927, 0.4927], ["O", "2a", 0.2378, 0.2835, 0.0433]], "relaxed_in": "r²SCAN+rVV10", "starting_structure": "a measured one from the Crystallography Open Database"}, "values": {"refractive_index_at_long_wavelengths": 1.64, "electronic_permittivity": 2.68, "refractive_index_at_589_nm": 1.66, "refractive_index_at_589_nm_by_polarisation": {"at 49° from a": 1.58, "along b": 1.69, "at 30° from c": 1.7}, "birefringence_at_long_wavelengths": 0.103, "birefringence_at_589_nm": 0.112, "abbe_number": 42, "onset_of_direct_absorption_at_1_per_μm_eV": 4.32, "onset_above_band_gap_eV": 0.06, "onset_of_direct_absorption_at_10_per_μm_eV": 5.08, "direct_absorption_at_589_nm_per_μm": 0, "efficiency_of_an_ideal_solar_cell_0.5_μm_thick_by_direct_absorption_percent": 0.0}, "ground_state": {"method": "r²SCAN+rVV10", "program": "dft", "energy_above_hull_meV_per_atom": 118, "magnetic_order": "none"}, "notes_on_the_results": {"notes": ["Every transition is moved up by 1.24 eV, which makes the least direct gap 4.30 eV, as in HSE06. The band gap in HSE06 is 4.25 eV, and without phonons nothing is absorbed between the two.", "The transition across r²SCAN+rVV10's least direct gap, at Γ, is weak: its Kane energy 2|p|²/m is 0.03 eV, as a mean over polarisations. The first transition at that point whose mean Kane energy is 1 eV or more lies 0.83 eV higher.", "Some polarisation reaches 1 per μm at 4.30 eV, and each has done so by 6.40 eV. But they don't all reach it at once until 6.82 eV.", "Up to 11 eV, the mean ε₂, smoothed by 0.1 eV, has peaks of 2.6 at 5.3 eV and 1.3 at 8.1 eV.", "The remaining notes are on the crystal's structure and ground state.", "Its volume ends 6% smaller than in the measured structure from which it began. The calculation leaves out thermal and zero-point expansion."]}, "run_times": {"this_property": ["HSE06 single point with band energies (78 atoms, 18 k-points, bands at 7 k-points): 54 s on 32 vCPUs (Intel Xeon).", "r²SCAN+rVV10 single point with independent-particle optics (78 atoms, 36 k-points, 18-point k-mesh for the optics, 260 bands, k·p interpolation between the k-points): 81 s on 16 vCPUs (Intel Xeon).", "r²SCAN+rVV10 single point with independent-particle optics (78 atoms, 36 k-points, 1 k-point for the optics, 103 empty bands): 47 s on 16 vCPUs (Intel Xeon).", "Together these used 63 vCPU-minutes."]}}